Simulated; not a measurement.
{"series": "XPS lines: Ti in place of the oxide's cation at the interface, for amorphous HfO₂ between electrodes, by the electrode", "what_changes": "the electrode. The atom with the hole differs too, as each member says", "about": "These values are gathered from the members' own records, and the series may have further members that aren't given here. A pair of members is compared in the methods that have both. The methods disagree on it if two put it in opposite orders, each by more than any stated margin, and it's otherwise too close to tell if one is within that margin. Signs are counted likewise. A percentage is null where the mean size is within the margin. Agreement between methods doesn't show that they're right.", "quantities": [{"quantity": "the change that the defect makes in an atom's N 1s binding energy, in eV", "methods_and_checks": ["XPS binding energies by ΔSCF in VASP 6.6.1, with plane waves to 420 eV and PAW potentials, in the meta-GGA r²SCAN, the meta-GGA LAK and the GGA PBEsol, each self-consistent. A binding energy is the total energy with one core electron taken from one atom, less the ground state's, with the atoms held. The valence electrons relax about the hole. The hole is spherical and has no spin, and the other core electrons are frozen, so there are no multiplets, spin–orbit splittings, satellites or widths. The structures were relaxed beforehand in our DFT code's r²SCAN. The runs have the one k-point (¼, ¼, 0), 0.2 eV of Gaussian smearing and no spin. The electron goes to the Fermi level, so the cell stays neutral. The hole's periodic images are removed by this study's own model of a Gaussian charge between grounded plates, with the oxide's calculated optical permittivity. The metal's electrons screen the hole, partly on its own atom, whose gain is counted in the bands within about 1 eV of the Fermi level. Holes are made only in the metal and within about 5.5 Å of it, since in so small a cell a further one and its images can pull the oxide's conduction band down to the Fermi level. The defect has the lowest form that a search found near its site, from starts that were built by rule or proposed by learned potentials. It's named as it was built, and its bonds show what it became. Only a few of the added and near atoms have a hole. Most near ones were picked for a bond to an added atom or for the largest change of their potential in our DFT code, so they aren't typical. The Fermi level sets its charge. Its own images are removed by that model too, with the static permittivity and a charge that is fitted to the far atoms' levels. Each binding energy is calculated as a difference from the same line in a gas, and put on an absolute scale by the measured N 1s at 405.56 eV in NH₃ (as given in Huang, J. Chem. Theory Comput., 20, 7990, 2024). A shift uses no measured value. Against measurements, this study's HSE06 values (r²SCAN's at metals) were off on average by 0.32 eV (28.4%) in 55 shifts of atoms at interfaces or defects (with the right sign in 50 of the 51 of 0.3 eV or more), 0.33 eV (12.1%) in 16 shifts between layers (with the right sign in 16 of the 16 of 0.3 eV or more) and 0.42 eV (42% of a typical shift of 1 eV) in 38 lines counted from another element's or from a metal's Fermi level. Our marks are 25% with nine right signs in ten for each of the first two groups, and 0.5 eV for the third. By those, the first misses. Without GeO₂'s values, whose miss led us to change Ge's PAW file, the first group was 0.29 eV (26.6%) off, and the first misses. 49 more measured values have no calculated one. A measured peak's assignment to a bonding is itself often inferred, and some were measured on another shell, as Ga's and Ge's 3d. As a test of the frozen core, HSE06's shifts between gas molecules were set against all-electron ΔSCF in PySCF: N 1s was, on average over 5 shifts, 0.07 eV (2%) off. Each value is one atom's, in one small model, and atoms of one bonding differ by a few tenths of an eV in a glass. The core is frozen but for the hole."], "members": [{"member": "TiN(001) with 5.2 more O per nm²: Ti in place of Hf (built at Hf191), 2.6 Å into the amorphous HfO₂ from the electrode's outer plane at interface 1: N105, 2.7 Å from the defect's centre, with bonds to five Ti", "r²SCAN": -0.06, "LAK": -0.06, "PBEsol": -0.06}, {"member": "TiN(001): Ti in place of Hf (built at Hf229), 2.1 Å into the amorphous HfO₂ from the electrode's outer plane at interface 1: N121, bonded to the added Ti, with bonds to six Ti", "r²SCAN": 0.12, "LAK": 0.12, "PBEsol": 0.13}], "agreement": {"margin": 0.1, "all methods": {"on_each_member's_sign": {"agree": 1, "disagree": 0, "too_close_to_tell": 1}, "on_each_pair's_order": {"agree": 1, "disagree": 0}}, "LAK against r²SCAN": {"on_each_member's_sign": {"agree": 1, "disagree": 0, "too_close_to_tell": 1}, "on_each_pair's_order": {"agree": 1, "disagree": 0}, "mean_difference": 0.0, "mean_absolute_difference_as_percent_of_the_mean_size": null, "mean_absolute_difference_in_changes_between_members_as_percent_of_their_mean_size": 0.0}, "PBEsol against r²SCAN": {"on_each_member's_sign": {"agree": 1, "disagree": 0, "too_close_to_tell": 1}, "on_each_pair's_order": {"agree": 1, "disagree": 0}, "mean_difference": 0.005, "mean_absolute_difference_as_percent_of_the_mean_size": null, "mean_absolute_difference_in_changes_between_members_as_percent_of_their_mean_size": 5.6}}}, {"quantity": "the change that the defect makes in an atom's O 1s binding energy, in eV", "methods_and_checks": ["XPS binding energies by ΔSCF in VASP 6.6.1, with plane waves to 420 eV and PAW potentials, in the meta-GGA r²SCAN, the meta-GGA LAK and the GGA PBEsol, each self-consistent. A binding energy is the total energy with one core electron taken from one atom, less the ground state's, with the atoms held. The valence electrons relax about the hole. The hole is spherical and has no spin, and the other core electrons are frozen, so there are no multiplets, spin–orbit splittings, satellites or widths. The structures were relaxed beforehand in our DFT code's r²SCAN. The runs have the one k-point (¼, ¼, 0), 0.2 eV of Gaussian smearing and no spin. The electron goes to the Fermi level, so the cell stays neutral. The hole's periodic images are removed by this study's own model of a Gaussian charge between grounded plates, with the oxide's calculated optical permittivity. The metal's electrons screen the hole, partly on its own atom, whose gain is counted in the bands within about 1 eV of the Fermi level. Holes are made only in the metal and within about 5.5 Å of it, since in so small a cell a further one and its images can pull the oxide's conduction band down to the Fermi level. The defect has the lowest form that a search found near its site, from starts that were built by rule or proposed by learned potentials. It's named as it was built, and its bonds show what it became. Only a few of the added and near atoms have a hole. Most near ones were picked for a bond to an added atom or for the largest change of their potential in our DFT code, so they aren't typical. The Fermi level sets its charge. Its own images are removed by that model too, with the static permittivity and a charge that is fitted to the far atoms' levels. Each binding energy is calculated as a difference from the same line in a gas, and put on an absolute scale by the measured O 1s at 539.9 eV in H₂O (as given in Huang, J. Chem. Theory Comput., 20, 7990, 2024). A shift uses no measured value. Against measurements, this study's HSE06 values (r²SCAN's at metals) were off on average by 0.32 eV (28.4%) in 55 shifts of atoms at interfaces or defects (with the right sign in 50 of the 51 of 0.3 eV or more), 0.33 eV (12.1%) in 16 shifts between layers (with the right sign in 16 of the 16 of 0.3 eV or more) and 0.42 eV (42% of a typical shift of 1 eV) in 38 lines counted from another element's or from a metal's Fermi level. Our marks are 25% with nine right signs in ten for each of the first two groups, and 0.5 eV for the third. By those, the first misses. Without GeO₂'s values, whose miss led us to change Ge's PAW file, the first group was 0.29 eV (26.6%) off, and the first misses. 49 more measured values have no calculated one. A measured peak's assignment to a bonding is itself often inferred, and some were measured on another shell, as Ga's and Ge's 3d. Of the shifts in the first two groups, O's 12 were 0.50 eV (32.1%) off. As a test of the frozen core, HSE06's shifts between gas molecules were set against all-electron ΔSCF in PySCF: O 1s was, on average over 15 shifts, 0.02 eV (1%) off. Each value is one atom's, in one small model, and atoms of one bonding differ by a few tenths of an eV in a glass. The core is frozen but for the hole."], "members": [{"member": "TiN(001) with 5.2 more O per nm²: Ti in place of Hf (built at Hf191), 2.6 Å into the amorphous HfO₂ from the electrode's outer plane at interface 1: O286, bonded to the added Ti, with bonds to two Hf and one Ti", "r²SCAN": 0.06, "LAK": 0.05, "PBEsol": 0.05}, {"member": "TiN(001): Ti in place of Hf (built at Hf229), 2.1 Å into the amorphous HfO₂ from the electrode's outer plane at interface 1: O182, bonded to the added Ti, with bonds to two Hf and one Ti", "r²SCAN": -0.54, "LAK": -0.54, "PBEsol": -0.48}], "agreement": {"margin": 0.1, "all methods": {"on_each_member's_sign": {"agree": 1, "disagree": 0, "too_close_to_tell": 1}, "on_each_pair's_order": {"agree": 1, "disagree": 0}}, "LAK against r²SCAN": {"on_each_member's_sign": {"agree": 1, "disagree": 0, "too_close_to_tell": 1}, "on_each_pair's_order": {"agree": 1, "disagree": 0}, "mean_difference": -0.005, "mean_absolute_difference_as_percent_of_the_mean_size": 1.7, "mean_absolute_difference_in_changes_between_members_as_percent_of_their_mean_size": 1.7}, "PBEsol against r²SCAN": {"on_each_member's_sign": {"agree": 1, "disagree": 0, "too_close_to_tell": 1}, "on_each_pair's_order": {"agree": 1, "disagree": 0}, "mean_difference": 0.025, "mean_absolute_difference_as_percent_of_the_mean_size": 11.7, "mean_absolute_difference_in_changes_between_members_as_percent_of_their_mean_size": 11.7}}}, {"quantity": "the added atom's Ti 2p₃/₂ binding energy from the Fermi level, in eV", "methods_and_checks": ["XPS binding energies by ΔSCF in VASP 6.6.1, with plane waves to 420 eV and PAW potentials, in the meta-GGA r²SCAN, the meta-GGA LAK and the GGA PBEsol, each self-consistent. A binding energy is the total energy with one core electron taken from one atom, less the ground state's, with the atoms held. The valence electrons relax about the hole. The hole is spherical and has no spin, and the other core electrons are frozen, so there are no multiplets, spin–orbit splittings, satellites or widths. The structures were relaxed beforehand in our DFT code's r²SCAN. The runs have the one k-point (¼, ¼, 0), 0.2 eV of Gaussian smearing and no spin. The electron goes to the Fermi level, so the cell stays neutral. The hole's periodic images are removed by this study's own model of a Gaussian charge between grounded plates, with the oxide's calculated optical permittivity. The metal's electrons screen the hole, partly on its own atom, whose gain is counted in the bands within about 1 eV of the Fermi level. Holes are made only in the metal and within about 5.5 Å of it, since in so small a cell a further one and its images can pull the oxide's conduction band down to the Fermi level. The defect has the lowest form that a search found near its site, from starts that were built by rule or proposed by learned potentials. It's named as it was built, and its bonds show what it became. Only a few of the added and near atoms have a hole. Most near ones were picked for a bond to an added atom or for the largest change of their potential in our DFT code, so they aren't typical. The Fermi level sets its charge. Its own images are removed by that model too, with the static permittivity and a charge that is fitted to the far atoms' levels. Each binding energy is calculated as a difference from the same line in a gas, and put on an absolute scale by the measured Ti 2p₃/₂ at 465.4 eV in TiCl₄ (as given in Kahk, Faraday Discuss., 236, 364, 2022). A shift uses no measured value. Against measurements, this study's HSE06 values (r²SCAN's at metals) were off on average by 0.32 eV (28.4%) in 55 shifts of atoms at interfaces or defects (with the right sign in 50 of the 51 of 0.3 eV or more), 0.33 eV (12.1%) in 16 shifts between layers (with the right sign in 16 of the 16 of 0.3 eV or more) and 0.42 eV (42% of a typical shift of 1 eV) in 38 lines counted from another element's or from a metal's Fermi level. Our marks are 25% with nine right signs in ten for each of the first two groups, and 0.5 eV for the third. By those, the first misses. Without GeO₂'s values, whose miss led us to change Ge's PAW file, the first group was 0.29 eV (26.6%) off, and the first misses. 49 more measured values have no calculated one. A measured peak's assignment to a bonding is itself often inferred, and some were measured on another shell, as Ga's and Ge's 3d. As a test of the frozen core, HSE06's shifts between gas molecules were set against all-electron ΔSCF in PySCF: Ti 2p was, in one shift, 0.29 eV (7%) too large. Each value is one atom's, in one small model, and atoms of one bonding differ by a few tenths of an eV in a glass. The core is frozen but for the hole."], "members": [{"member": "TiN(001) with 5.2 more O per nm²: Ti in place of Hf (built at Hf191), 2.6 Å into the amorphous HfO₂ from the electrode's outer plane at interface 1: Ti302, added, with bonds to six O", "note": "In r²SCAN, LAK and PBEsol the hole on Ti302 with the defect takes much of an electron from the metal, so its line is a well-screened state's, up to about 1 eV under the poorly screened one.", "r²SCAN": 457.12, "LAK": 457.04, "PBEsol": 457.34}, {"member": "TiN(001): Ti in place of Hf (built at Hf229), 2.1 Å into the amorphous HfO₂ from the electrode's outer plane at interface 1: Ti290, added, with bonds to five O and one N", "note": "In r²SCAN, LAK and PBEsol the hole on Ti290 with the defect takes much of an electron from the metal, so its line is a well-screened state's, up to about 1 eV under the poorly screened one.", "r²SCAN": 455.89, "LAK": 455.76, "PBEsol": 456.29}], "agreement": {"margin": 0.1, "all methods": {"on_each_member's_sign": {"agree": 2, "disagree": 0}, "on_each_pair's_order": {"agree": 1, "disagree": 0}}, "LAK against r²SCAN": {"on_each_member's_sign": {"agree": 2, "disagree": 0}, "on_each_pair's_order": {"agree": 1, "disagree": 0}, "mean_difference": -0.105, "mean_absolute_difference_as_percent_of_the_mean_size": 0.0, "mean_absolute_difference_in_changes_between_members_as_percent_of_their_mean_size": 4.1}, "PBEsol against r²SCAN": {"on_each_member's_sign": {"agree": 2, "disagree": 0}, "on_each_pair's_order": {"agree": 1, "disagree": 0}, "mean_difference": 0.31, "mean_absolute_difference_as_percent_of_the_mean_size": 0.1, "mean_absolute_difference_in_changes_between_members_as_percent_of_their_mean_size": 14.6}}}]}